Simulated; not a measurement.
{"formula": "Fr2PuF6", "space_group": "P-3m1", "property": "magnetic ordering temperature, exchange couplings and magnons", "method": {"name": "r²SCAN+U (U = 1 eV on Pu) fit to collinear orders' energies, with a classical Monte Carlo", "program": "The DFT code and UppASD 6.0.2", "known_error": "Our tests had too few crystals with such spins to give its error."}, "notes": ["These values belong to the calculated collinear order, which may well not be the real one, and another order would have others.", "The couplings are from the energies of collinear orders, with the relaxed crystal held. 12 runs were made, in cells of up to 36 atoms. The k-meshes have 12 to 36 points. The order's distortion, which is averaged out of the structure, is left out of these runs too. It lowers the calculated order, so the model can understate that order's stability and its ordering temperature.", "The remaining notes are on the crystal's structure and ground state.", "Nearly all the compounds of Fr from which the hull is built are copies of like elements' compounds, so a missing competing phase is likelier than usual.", "With spin–orbit coupling a gap in r²SCAN+U is usually too narrow, so it needn't be nearer the real one than the gap without.", "r²SCAN+U can choose the wrong magnetic order, or give one to a crystal that really has none."], "caution": "Some of these results are doubtful; see the notes after them.", "structure": {"cell": {"a": 6.734, "c": 5.012}, "sites": [["Fr", "2d", "1/3", "2/3", 0.2971], ["Pu", "1a", 0, 0, 0], ["F", "6i", 0.1573, 0.8427, 0.7714]], "relaxed_in": "r²SCAN+U (U = 1 eV on Pu)", "starting_structure": "a guess, made by putting other elements into another crystal's structure, with its cell estimated from like compounds, by learned potentials and a fit to DFT's volumes"}, "values": {"curie_temperature_K": null}, "ground_state": {"method": "r²SCAN+U", "program": "dft", "energy_above_hull_meV_per_atom": 0, "magnetic_order": "ferromagnetic", "kind_of_order_is_decided_in_this_method": false}, "notes_on_the_results": {"notes": ["Because of the f moments of Pu, none of the figures below is given as a value.", "They are fitted to E = −Σ J e·e over pairs of unit vectors, so a positive J favours parallel spins. There are 3 couplings, out to 8.4 Å, which take in those of longer bonds. The fit misses the energies by 0.00 meV per spin, where those energies span 0.02 meV per spin. The spins are Pu 4.0 μB, by the orders' net moments. Spin–orbit coupling is left out, and the functional describes the f moments of Pu badly, so what follows may be far from the truth.", "No coupling reaches 0.01 meV, so its spins are as good as free, and there are no values.", "The remaining notes are on the crystal's structure and ground state.", "The ground state's moments on plutonium are the spins alone, without the orbital moments that spin–orbit coupling brings. The real moments on plutonium, and their order, may be quite different, or they may vanish.", "The magnetic order is undecided, since the lowest states are too close to rank with confidence.", "An order of the f orbitals strains the crystal by up to 0.4% and shifts atoms by up to 0.05 Å, which is averaged out in the structure that is given."]}, "run_times": {"this_property": ["r²SCAN+U single point, 6 runs (18 atoms, spin-polarised): from 67 s to 2.4 min (both of those: 24 k-points) on 4 vCPUs (Intel Xeon), summing to 11 min.", "r²SCAN+U single point, 6 runs (36 atoms, spin-polarised): from 63 s (12 k-points) to 2.1 min (18 k-points) on 16 vCPUs (Intel Xeon), summing to 9.7 min.", "Together these used 3.3 vCPU-hours."]}}